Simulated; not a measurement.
{"formula": "GaTe", "space_group": "P6_3/mmc", "property": "band gap", "method": {"name": "HSE06, without phonons or spin–orbit coupling, but for the values that name the coupling", "program": "dft"}, "notes": ["The change that spin–orbit coupling makes to the gap is from HSE06 made self-consistent with it.", "In our tests on 16 gaps under 4 eV, HSE06 with the coupling was 0.2 eV narrower than measured on average, and it can be 1 eV narrower in an ionic crystal."], "values": {"band_gap_eV": 0.9, "gap_type": "indirect", "valence_top_at": "Γ", "conduction_bottom_at": "M", "least_direct_gap_eV": 1.48, "least_direct_gap_at": "Γ", "band_gap_with_spin_orbit_eV": 0.78, "least_direct_gap_with_spin_orbit_eV": 1.38}, "measured": ["Measured on GaTe (P63/mmc): smallest direct gap 1.45 eV (film, optical transmission)."], "structure": {"cell": {"a": 4.068, "c": 16.987}, "sites": [["Ga", "4f", "1/3", "2/3", 0.1786], ["Te", "4f", "1/3", "2/3", 0.6044]], "relaxed_in": "r²SCAN+rVV10", "starting_structure": "a calculated one from the Materials Project"}, "ground_state": {"method": "r²SCAN+rVV10", "program": "dft", "energy_above_hull_meV_per_atom": 0, "band_gap_eV": 0.5, "band_gap_with_spin_orbit_eV": 0.41, "magnetic_order": "none"}, "notes_on_the_results": {"on_the_method": {"known_error": "In our tests on 27 semiconductors to which it gave under 1 eV, HSE06 missed the measured gap by 0.2 eV on average."}}, "run_times": {"this_property": ["HSE06 single point with band energies (8 atoms, 98 k-points, bands at 1 k-point): 55 s on 16 vCPUs (Intel Xeon).", "HSE06 single point (8 atoms, 16 k-points): 10 s on 16 vCPUs (Intel Xeon).", "HSE06+SOC single point (8 atoms, 16 k-points): 50 s on 16 vCPUs (AMD EPYC).", "Together these used 31 vCPU-minutes."]}}